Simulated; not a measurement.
{"subject": "Diffusion of one Sb adatom on Ir(100)", "series": ["Adatoms on Ir(100), in which the adatom changes", "Sb adatoms on metals' fcc (100) faces, in which the substrate's metal changes"], "substrate": "The cell has Ir₈₀ and one adatom, in 10.84 × 10.84 Å at 90°, and is 23.2 Å high. It was cut from the fcc crystal (a = 3.834 Å in r²SCAN+rVV10), with close-packed rows along x, and its lowest 32 atoms are held. The clean slab was relaxed in each semilocal method, also from one random shake, which found nothing lower by over 0.02 eV. No other reconstruction was tried, whatever the real face does.", "method": {"r²SCAN+rVV10": "Plane-wave PAW in the DFT code, with a cutoff of 570 eV (the middle of a smooth one), 3 × 3 k-points centred on Γ, Gaussian smearing of 0.15 eV extrapolated to zero, and a dipole correction. Sites and saddles were run without spin, unless a test of each found a lower magnetic state. Each site and saddle is converged to 0.03 eV/Å on DFT's own forces, and each saddle's DFT curvature along its path is negative or nearly zero, unless a doubt says otherwise. Forces had an SCF tolerance of 1e-6 eV an atom, which is looser than the default. Each energy had the default, and the program's search for lower electronic states.", "PBEsol": "Converged in the same way at its own lattice constant (-0.1%), with a cutoff of 420 eV. Its points began at r²SCAN+rVV10's, and it had no search of its own for other sites or paths.", "RPBE": "Converged in the same way at its own lattice constant (+1.4%), with a cutoff of 420 eV. Its points began at r²SCAN+rVV10's, and it had no search of its own for other sites or paths.", "search": "The learned potential PET-MAD-S v1.6.0 and then PET-OMAD-S v1.0.0, corrected to this case's 10 r²SCAN+rVV10 points, proposed the structures. From 5 unlike places it found 1 site and traced 1 path between sites, and 2 exchanges with one surface atom, of which DFT followed the lowest if it came within about 0.6 eV of the hops. Every energy here is DFT's, but which sites a saddle joins, and the stability of each point in other directions, rest on that corrected potential. An exchange that DFT didn't follow can still end far below the adatom's lowest site.", "left_out": "The energies have no zero-point or thermal part, and no spin–orbit coupling. The cell is neutral, and the surface has no defects but those named."}, "known_errors": ["Against 87 measured barriers on flat faces, mostly of metals, r²SCAN+rVV10's median error is 26% (0.08 eV), more often too high than too low, which misses our mark of 20%. Between cases that share an adatom or a substrate and differ by over 0.1 eV, it has the right order in 169 of 186 pairs, with a mean error of 47% of the mean difference. The measurements have errors too, and those of different laboratories sometimes differ severalfold. On the 67 that all three have, the median errors are 25% in r²SCAN+rVV10, 26% in PBEsol and 19% in RPBE.", "Against 26 measured adsorption energies of metal atoms, nearly all on metals, r²SCAN+rVV10's median error is 26% (0.53 eV; always guessing the measured median gives 15%), and it binds too strongly in 21. That misses our mark of 10%.", "A harder search from other starts, begun on another potential, was made for 24 random cases of this sort. It changed none of 31 barriers by over 0.03 eV, and 2 more had a value in only one of the searches. Rearranged structures are only met by chance, and it met one over 0.1 eV below the usual search's lowest in 1 of those cases. In one its lowest site was 1.6 eV (20%) higher.", "In 15 random cases on flat metals, two more layers with a finer k-mesh and more vacuum changed barriers by a mean of 0.01 eV (2% of their mean size) and at most 0.03 eV, and adsorption energies by a mean of 0.04 eV (1% or less of their mean size) and at most 0.14 eV. In 1 case the larger cell gave no barrier. In one more the two cells' lowest sites were unlike structures, 2.8 eV apart.", "In 11 random cases on flat metals, a wider cell changed barriers by a mean of 0.01 eV (3% of their mean size) and at most 0.07 eV, and adsorption energies by a mean of 0.04 eV (1% of their mean size) and at most 0.11 eV. In one more the two cells' lowest sites were unlike structures, 1.1 eV apart."], "meanings": "An adsorption energy is from the clean slab and the free atom, and is negative where the atom binds. A barrier for hopping is the highest saddle on the lowest route that was found from the adatom's lowest site to a copy of it, less that site's energy. A structure counts as rearranged, and not as a site, if an atom of the slab has left its place, or if the adatom lies over 2 Å below where it would touch the slab from above (by covalent radii).", "energies_eV": {"barrier for hopping, in the easiest direction": {"r²SCAN+rVV10": 1.117, "PBEsol": 1.099, "RPBE": 0.989}, "adsorption energy": {"r²SCAN+rVV10": -5.93, "PBEsol": -6.042, "RPBE": -4.956}}, "agreement_between_methods": ["The barrier for hopping spans 0.128 eV among these 3 methods, or 12% of their mean size.", "The adsorption energy spans 1.086 eV among these 3 methods, or 19% of their mean size.", "They agree on the sign of each energy that more than one of them gives."], "rates_per_second": {"about": "At 25, 100, 250 and 400 °C, for crossing one copy of that saddle from the site that its barrier counts from, by transition-state theory with no tunnelling or recrossing. Every method takes r²SCAN+rVV10's prefactors, which treat the adatom alone, on a held slab, as a quantum harmonic oscillator. The prefactors haven't been checked against measurements, and an error of 0.1 eV in a barrier changes a rate 49-fold at 25 °C and 5.6-fold at 400 °C.", "hopping, in the easiest direction": {"prefactor": "2.5e12, 2.5e12, 2.5e12, 2.5e12 (from vibrations of 3.0, 3.0 and 5.2 THz at the site, and 3.2 and 5.9 THz across the saddle)", "r²SCAN+rVV10": "3.3e-7, 2.1e-3, 4.4e1, 1.1e4", "PBEsol": "6.6e-7, 3.6e-3, 6.5e1, 1.5e4", "RPBE": "4.8e-5, 1.1e-1, 7.4e2, 9.9e4", "fastest_over_slowest": "1.5e2, 54, 17, 9.1"}}, "routes_in_r²SCAN+rVV10": {"barrier for hopping, in the easiest direction": "Routes of this height span the whole plane. On the corrected potential one of them has 1 move, of 2.7 Å, and advances by (0.0, -2.7) Å."}, "sites_and_saddles_in_r²SCAN+rVV10": {"lowest site": {"place": "a fourfold hollow", "nearest_neighbours_A": "4 Ir at 2.69", "height_over_the_clean_slab's_outermost_atom_A": 1.89, "most_displaced_atom_of_the_slab": "Ir, by 0.04 Å", "adatom's_Bader_charge_e": 0.55, "adatom's_Hirshfeld_moment_muB": 0.0, "change_in_the_work_function_eV": -0.29, "atoms_around_the_adatom_A": "Sb 0.00 0.00 0.00; Ir 1.37 1.37 -1.86; Ir 1.37 -1.38 -1.86; Ir -1.38 1.37 -1.86; Ir -1.38 -1.38 -1.86; Ir 0.00 0.00 -3.70"}, "saddle of the hop": {"energy_over_the_lowest_site_eV": 1.117, "place": "a bridge", "nearest_neighbours_A": "2 Ir at 2.54", "height_over_the_clean_slab's_outermost_atom_A": 2.14, "most_displaced_atom_of_the_slab": "Ir, by 0.05 Å", "adatom's_Bader_charge_e": 0.58, "adatom's_Hirshfeld_moment_muB": 0.0, "change_in_the_work_function_eV": -0.42, "adatom's_rough_share_of_the_motion_along_the_path": 0.96, "atoms_around_the_adatom_A": "Sb 0.00 0.00 0.00; Ir -1.40 0.00 -2.12; Ir 1.40 0.00 -2.12; Ir -1.36 2.72 -2.13; Ir 1.36 2.72 -2.13; Ir -1.36 -2.72 -2.13; Ir 1.36 -2.72 -2.13; Ir 0.00 1.36 -3.94; Ir 0.00 -1.36 -3.94"}}, "clean_surface": {"work_function_eV": {"r²SCAN+rVV10": 5.73, "PBEsol": 5.68, "RPBE": 5.4}, "top_layer's_d_band_centre_from_the_Fermi_level_eV": {"r²SCAN+rVV10": {"Ir": -2.19}}}, "free_atom": {"moment_muB": {"r²SCAN+rVV10": 3.0, "PBEsol": 3.0, "RPBE": 3.0}}, "run_times": ["r²SCAN+rVV10 relaxation of a bulk metal in the DFT code (1 atoms): 12 s on 8 vCPUs (AMD EPYC).", "r²SCAN+rVV10 relaxation of a clean slab (80 atoms): 676 s on 16 vCPUs (AMD EPYC).", "search for sites and paths on the learned potential PET-MAD-S v1.6.0 (81 atoms): 119 s on 8 vCPUs (Intel Xeon).", "r²SCAN+rVV10 single points that steer the search in the DFT code, 2 runs (81 atoms): 13 to 29 s each on one H100.", "search for sites and paths on the learned potential PET-OMAD-S v1.0.0, corrected to the DFT points so far, 2 runs (81 atoms): 131 to 150 s each on 8 vCPUs (Intel Xeon).", "r²SCAN+rVV10 points that settle a minimum, and its search for lower states, in the DFT code (81 atoms): 55 s on one H100.", "r²SCAN+rVV10 points that settle a saddle, and its search for lower states, in the DFT code (81 atoms): 59 s on one H100.", "r²SCAN+rVV10 single point of a clean slab, with the search for lower states, in the DFT code (80 atoms): 773 s on 16 vCPUs (AMD EPYC).", "r²SCAN+rVV10 states of a free atom in the DFT code (1 atoms): 58 s on 8 vCPUs (AMD EPYC).", "r²SCAN+rVV10 single points for the adatom's vibrations in the DFT code, 2 runs (81 atoms): 26 to 32 s each on one H100.", "PBEsol relaxation of a bulk metal in the DFT code (1 atoms): 8 s on 8 vCPUs (AMD EPYC).", "PBEsol relaxation of a clean slab, 2 runs (80 atoms): 42 to 250 s each on 16 vCPUs (AMD EPYC).", "PBEsol single point of a clean slab, with the search for lower states, in the DFT code (80 atoms): 277 s on 16 vCPUs (AMD EPYC).", "PBEsol states of a free atom in the DFT code (1 atoms): 12 s on 8 vCPUs (AMD EPYC).", "PBEsol points that settle a minimum, and its search for lower states, in the DFT code (81 atoms): 31 s on one H100.", "PBEsol points that settle a saddle, and its search for lower states, in the DFT code (81 atoms): 38 s on one H100.", "RPBE relaxation of a bulk metal in the DFT code (1 atoms): 9 s on 8 vCPUs (AMD EPYC).", "RPBE relaxation of a clean slab, 2 runs (80 atoms): 30 to 284 s each on 16 vCPUs (AMD EPYC).", "RPBE single point of a clean slab, with the search for lower states, in the DFT code (80 atoms): 300 s on 16 vCPUs (AMD EPYC).", "RPBE states of a free atom in the DFT code (1 atoms): 14 s on 8 vCPUs (AMD EPYC).", "RPBE points that settle a minimum, and its search for lower states, in the DFT code (81 atoms): 28 s on one H100.", "RPBE points that settle a saddle, and its search for lower states, in the DFT code (81 atoms): 33 s on one H100."]}